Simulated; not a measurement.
{"reaction": "Fe(acac)3 → Fe(acac)2 + acac", "what": "Loss of acac from tris(acetylacetonato)iron as a radical, in the gas", "ligands": {"acac": "acetylacetonato"}, "about": "Each species is calculated as one uncharged molecule in vacuum, in its lowest form found, whatever its form in a real solid, liquid or vapour. Molecules are chosen to fill series, and some have never been made.", "series": ["Loss of acac from M(acac)3 as a radical, in the gas", "Loss of X from FeX3 as a radical, in the gas"], "method": {"program": "The DFT code, in Gaussian basis sets, with all electrons and scalar relativity (X2C).", "structures": "Shapes, conformers and spins were searched with the learned potential OrbMol-v2. The lowest few of each spin were then relaxed in PBE0-D3(BJ), which also gave the harmonic vibrations. That used x2c-TZVPPall on C and H, and the energies' basis on other atoms.", "energies": "Single points on those structures, each with a search for lower electronic states, in x2c-TZVPPall (quadruple zeta from K on) with added diffuse functions, and with no counterpoise correction. Open shells are unrestricted, and so is a singlet where that lowers it. Each species has the spin that is lowest in ωB97M-V, which is the main method. ωB97M(2) is a double hybrid. Its second-order term can fail badly for a partly filled d shell, above all in the first row.", "thermal_terms": "An ideal gas at 1 bar, of rigid rotors with PBE0-D3(BJ)'s unscaled harmonic vibrations. The entropy of modes under about 100 cm⁻¹ is damped by Grimme's formula. Only one conformer counts, so entropies and free energies of floppy molecules are rough. All the methods share these terms, and the spin–orbit shift.", "charges_and_bond_orders": "Intrinsic charges and spin populations come from the DFT code's own form of intrinsic atomic orbitals, and bond orders are Wiberg–Mayer indices in similar orbitals.", "spin_orbit_coupling": "Only degenerate radicals' first-order lowering is counted, from their PBE0 orbitals, or for a free atom from the DFT code's built-in PBE atom."}, "check_against_measurements": "This reaction counts as unchecked, as the check had too few cases like it. On 30 measured transition metals' bond enthalpies (nearly all to F, Cl or methyl, and none of them to Zr or Hf), ωB97M-V is off by a mean of 18 kJ/mol (4.8%), and passes the marks that were set beforehand.", "check_of_the_search": "Of 139 random reactions that were searched again, with 2.5 times the effort and other random starts, 0 of 263 species and 2 of 32 saddles came out over 4 kJ/mol lower. The largest fall in a barrier was 41 kJ/mol (13%). The reaction enthalpies moved by a mean of 0.1 kJ/mol (0.04%). That leaves out 1 whose repeat hadn't ended.", "doubts": ["Some of these results are doubtful; see the notes after them."], "products_less_reactants": {"enthalpy_at_298_K_kJ_per_mol": {"ωB97M-V": 201.7, "PBE0-D3(BJ)": 200.1, "r²SCAN-D4": 233.1, "ωB97M(2)": 206.5}, "agreement": "The 4 values agree on its sign. They span 33 kJ/mol, or 16% of ωB97M-V's.", "its_parts_kJ_per_mol": {"ωB97M-V electronic energy": 214.2, "spin–orbit shift": 0.0, "PBE0-D3(BJ) zero-point energy": -12.9, "heating to 298 K": 0.4}, "PBE0-D3(BJ)_entropy_at_298_K_J_per_mol_K": 198, "ωB97M-V_Gibbs_energy_at_1_bar_kJ_per_mol": {"298 K": 143, "500 K": 101, "700 K": 59}, "D3(BJ)_dispersion's_part_of_PBE0's_value_kJ_per_mol": 22.0}, "the_broken_bond_in_PBE0-D3(BJ)": {"ligand": "acac", "binds": "by 2 of its 2 possible donor atoms", "distances_Å": {"Fe–O": [2.011, 2.019]}, "sum_of_those_bonds'_orders": 0.61, "ligand's_intrinsic_charge_e": -0.62, "ligand's_Bader_charge_e": -0.67, "electronic_energy_to_part_the_unrelaxed_fragments_kJ_per_mol": 347, "their_relaxation_afterwards_kJ_per_mol": {"the rest": -77, "the ligand": -57}}, "repeat_with_ωB97M-V's_structures": {"reaction": {"enthalpy_at_298_K_kJ_per_mol": {"ωB97M-V": 204.7, "PBE0-D3(BJ)": 198.6, "r²SCAN-D4": 239.7, "ωB97M(2)": 212.2}, "change_from_the_first_kJ_per_mol": {"ωB97M-V electronic energy": 0.0, "zero-point energy": 2.7}}}, "ceilings_on_the_rate": {"method": "A rough ceiling, as no path was searched: the equilibrium constant, times the rate at which the two products would rejoin if every collision of hard spheres 5 Å across did so, and at most kT/h. A barrier to rejoining, a change of spin or the need to line up makes the real rate lower, perhaps by powers of ten. It's the forward rate alone, in the high-pressure limit, so a small molecule at a reactor's pressure can be far slower, and a surface far faster. The rates aren't checked against measurements, and an error of 10 kJ/mol changes one 8-fold at 300 °C. The methods share their entropies, whose error can be tenfold too, and isn't in the spread.", "200 °C": {"log10_of_the_rate_per_s": {"ωB97M-V": -2.1, "PBE0-D3(BJ)": -1.9, "r²SCAN-D4": -5.5, "ωB97M(2)": -2.6}, "spread_across_methods_in_powers_of_ten": 3.6, "in_ωB97M-V": {"set_by": "the products' parting", "ΔH_kJ_per_mol": 200, "log10_of_the_prefactor_of_exp(−ΔH/RT)_per_s": 20.1}}, "300 °C": {"log10_of_the_rate_per_s": {"ωB97M-V": 1.8, "PBE0-D3(BJ)": 2.0, "r²SCAN-D4": -1.0, "ωB97M(2)": 1.4}, "spread_across_methods_in_powers_of_ten": 3.0, "in_ωB97M-V": {"set_by": "the products' parting", "ΔH_kJ_per_mol": 199, "log10_of_the_prefactor_of_exp(−ΔH/RT)_per_s": 20.0}}, "400 °C": {"log10_of_the_rate_per_s": {"ωB97M-V": 4.6, "PBE0-D3(BJ)": 4.7, "r²SCAN-D4": 2.2, "ωB97M(2)": 4.2}, "spread_across_methods_in_powers_of_ten": 2.6, "in_ωB97M-V": {"set_by": "the products' parting", "ΔH_kJ_per_mol": 198, "log10_of_the_prefactor_of_exp(−ΔH/RT)_per_s": 20.0}}}, "species": [{"species": "Fe(acac)3", "name": "tris(acetylacetonato)iron", "formula": "C15H21FeO6", "spin": "sextet", "⟨S²⟩_in_ωB97M-V": 8.756, "spins_tried": ["doublet", "quartet", "sextet"], "electronic_energies_of_other_low_spins_over_this_one_kJ_per_mol": {"doublet": {"ωB97M-V": 34.7, "PBE0-D3(BJ)": 64.7, "r²SCAN-D4": 13.4, "ωB97M(2)": -22.7}, "quartet": {"ωB97M-V": 64.5, "PBE0-D3(BJ)": 78.9, "r²SCAN-D4": 54.9, "ωB97M(2)": 40.4}}, "starts_relaxed": {"by the learned potential": 102, "by DFT, until clearly higher": 5}, "in_PBE0-D3(BJ)": {"bonds_to_the_centre": [{"ligand": "acac", "count": 3, "binds": "by 2 of its 2 possible donor atoms", "distances_Å": {"Fe–O": [2.007, 2.017]}, "sum_of_those_bonds'_orders": 0.62, "ligand's_intrinsic_charge_e": -0.61}], "angles_degrees": {"O–Fe–O": [87, 89, 91, 93, 94, 175, 176]}, "centre's_charge_e": {"intrinsic": 1.85, "Bader": 2.0}, "centre's_intrinsic_spin_population": 4.28, "dipole_moment_D": 0.39, "highest_filled_level_eV": -6.39, "orbital_gap_eV": 3.95, "zero_point_energy_kJ_per_mol": 890.7, "entropy_at_298_K_J_per_mol_K": 743, "strongest_harmonic_infrared_bands_[cm⁻¹,km/mol]": [[1439, 233], [1449, 339], [1505, 233], [1578, 1184], [1649, 1999]], "atoms_Å": "Fe 0.000 0.000 0.000; C 2.754 3.144 -1.080; C 1.433 2.463 -0.881; O 1.494 1.266 -0.483; C 0.252 3.163 -1.141; C -1.023 2.612 -0.998; C -2.227 3.442 -1.328; O -1.265 1.436 -0.604; H 3.348 2.567 -1.791; H 3.297 3.143 -0.133; H 2.648 4.166 -1.438; H 0.330 4.184 -1.483; H -2.874 3.496 -0.450; H -2.796 2.942 -2.115; H -1.965 4.447 -1.651; C -0.115 0.851 4.225; C -0.517 0.223 2.924; O 0.073 0.668 1.900; C -1.492 -0.778 2.916; C -1.959 -1.395 1.753; C -3.050 -2.419 1.848; O -1.539 -1.156 0.586; H -0.272 1.929 4.163; H -0.668 0.450 5.072; H 0.954 0.690 4.377; H -1.930 -1.069 3.858; H -3.373 -2.591 2.873; H -2.696 -3.356 1.414; H -3.900 -2.088 1.248; C 2.957 -3.119 0.427; C 1.916 -2.276 -0.246; O 1.371 -1.401 0.484; C 1.614 -2.500 -1.592; C 0.653 -1.778 -2.302; C 0.389 -2.115 -3.739; O -0.043 -0.835 -1.829; H 3.384 -3.867 -0.238; H 2.511 -3.612 1.293; H 3.749 -2.468 0.802; H 2.148 -3.283 -2.109; H 1.019 -2.925 -4.100; H -0.661 -2.392 -3.850; H 0.552 -1.225 -4.349"}}, {"species": "Fe(acac)2", "name": "bis(acetylacetonato)iron", "formula": "C10H14FeO4", "spin": "quintet", "⟨S²⟩_in_ωB97M-V": 6.018, "spins_tried": ["singlet", "triplet", "quintet"], "electronic_energies_of_other_low_spins_over_this_one_kJ_per_mol": {"triplet": {"ωB97M-V": 50.8, "PBE0-D3(BJ)": 73.1, "r²SCAN-D4": 42.9, "ωB97M(2)": 29.8}}, "starts_relaxed": {"by the learned potential": 46, "by DFT, until clearly higher": 5}, "in_PBE0-D3(BJ)": {"bonds_to_the_centre": [{"ligand": "acac", "count": 2, "binds": "by 2 of its 2 possible donor atoms", "distances_Å": {"Fe–O": [1.953, 1.953]}, "sum_of_those_bonds'_orders": 0.63, "ligand's_intrinsic_charge_e": -0.7}], "angles_degrees": {"O–Fe–O": [92, 119]}, "centre's_charge_e": {"intrinsic": 1.4, "Bader": 1.51}, "centre's_intrinsic_spin_population": 3.74, "dipole_moment_D": 0.0, "highest_filled_level_eV": -5.48, "orbital_gap_eV": 4.32, "zero_point_energy_kJ_per_mol": 592.1, "entropy_at_298_K_J_per_mol_K": 568, "strongest_harmonic_infrared_bands_[cm⁻¹,km/mol]": [[1446, 459], [1473, 141], [1500, 236], [1573, 824], [1629, 844]], "atoms_Å": "Fe 0.000 0.000 0.000; C 0.923 0.652 -4.094; C 1.107 0.616 -2.606; O 0.117 0.186 -1.941; C 2.318 1.044 -2.052; C 2.610 1.058 -0.684; C 3.950 1.542 -0.220; O 1.815 0.684 0.230; H 1.801 1.030 -4.614; H 0.062 1.279 -4.332; H 0.696 -0.354 -4.450; H 3.085 1.389 -2.730; H 3.811 2.379 0.466; H 4.443 0.746 0.342; H 4.590 1.852 -1.044; C -1.538 -3.421 1.990; C -1.413 -1.990 1.563; O -0.463 -1.738 0.762; C -2.318 -1.043 2.053; C -2.304 0.318 1.729; C -3.335 1.229 2.323; O -1.469 0.869 0.949; H -2.367 -3.580 2.677; H -1.673 -4.048 1.107; H -0.607 -3.735 2.467; H -3.084 -1.388 2.732; H -3.898 1.706 1.518; H -4.023 0.705 2.984; H -2.833 2.024 2.878"}}, {"species": "acac", "name": "the neutral radical of the acetylacetonato ligand", "formula": "C5H7O2", "smiles": "CC(=O)C=C(C)[O]", "spin": "doublet", "⟨S²⟩_in_ωB97M-V": 0.77}], "notes_on_the_results": {"doubts": ["The methods disagree on the spin of Fe(acac)3: the doublet is lower in ωB97M(2). Every value is for the sextet."]}, "run_times": ["search over shapes, conformers and spins, with the learned potential OrbMol-v2, 3 runs (14 to 43 atoms): 49 to 1,501 s each on 4 vCPUs (AMD EPYC).", "PBE0-D3(BJ) relaxations and vibrations, in the DFT code (43 atoms): 5,904 s on 32 vCPUs (AMD EPYC).", "single points in four functionals, with PBE0's charges and bond orders, in the DFT code, 4 runs (43 atoms): 356 to 680 s each on 32 vCPUs (AMD EPYC).", "PBE0-D3(BJ) relaxations and vibrations, in the DFT code (29 atoms): 4,205 s on 16 vCPUs (Intel Xeon).", "single points in four functionals, with PBE0's charges and bond orders, in the DFT code, 3 runs (29 atoms): 484 to 1,224 s each on 16 vCPUs (AMD EPYC, Intel Xeon).", "PBE0-D3(BJ) relaxations and vibrations, in the DFT code (14 atoms): 62 s on 4 vCPUs (AMD EPYC).", "single points in four functionals, with PBE0's charges and bond orders, in the DFT code, 2 runs (14 atoms): 60 to 94 s each on 4 vCPUs (AMD EPYC).", "PBE0-D3(BJ) single points of the two unrelaxed fragments, in the DFT code (29 atoms): 41 s on 16 vCPUs (AMD EPYC).", "ωB97M-V relaxation and vibrations, in the DFT code, 2 runs (29 to 43 atoms): 510 to 1,287 s each on 32 vCPUs (AMD EPYC).", "ωB97M-V relaxation and vibrations, in the DFT code (14 atoms): 146 s on 8 vCPUs (AMD EPYC)."]}